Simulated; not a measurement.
{"material": "Si₀.₂₅Ge₀.₇₅/Ge₀.₉₀₆₂₅Sn₀.₀₉₃₇₅ on Si₀.₂₅Ge₀.₇₅(001)", "family": "junctions of silicon, germanium and tin", "design": {"substrate": "Si0.25Ge0.75", "face": "001", "first": "Si0.25Ge0.75", "second": "Ge0.90625Sn0.09375"}, "junction": "Si₀.₂₅Ge₀.₇₅/Ge₀.₉₀₆₂₅Sn₀.₀₉₃₇₅ on Si₀.₂₅Ge₀.₇₅(001)", "substrate": "Si0.25Ge0.75", "face": "001", "method": "VASP. Each layer is strained to the substrate's lattice and relaxed in r²SCAN+rVV10. Its band edges are HSE06's, plus the shift that spin–orbit coupling gives the valence edge in r²SCAN. A superlattice of the two, relaxed in r²SCAN, lines them up. An alloy's conduction edge is the centre of its lowest unfolded valley. Its valence edge comes from the centre of its cell's three top levels, split again by the standard three-band formula, with its parents' calculated splitting under this strain and the cell's own strength of spin–orbit coupling.", "check_against_measurements": {"summary": "Against 19 measured junctions on (001), the barrier for holes missed by 0.10 eV on average, which passed narrowly. Most were measured by only one laboratory each, 17 have pure silicon as one side, and only three differ in tin, by up to 10%. The four barriers for electrons all join silicon to alloys with at most 35% germanium, so those in germanium-rich or tin alloys are unchecked, as are junctions of germanium with its tin alloys, the (110) face and the gaps.", "properties": {"barrier for holes": {"bar": "met", "least_change_taken_as_resolved": "0.2 eV"}, "barrier for electrons": {"bar": "missed, with only four measured junctions against the six needed, though those were 0.05 eV off on average", "least_change_taken_as_resolved": "0.2 eV"}}}, "limits": "The atoms are at rest and the interfaces abrupt. Each layer is taken as coherent and uniform, whether or not it could be grown so. This method's gaps are mostly too small, by up to about 0.3 eV in cubic III–V compounds, 0.5 in cubic II–VI ones and 0.9 in ZnO, so it can close a narrow gap that is really open. Against the centre of the top levels in cells of 256 atoms, in r²SCAN without spin–orbit coupling, an alloy's valence edge was mostly within 0.04 eV, but up to 0.12 too low in alloys of very unlike anions, whose highest, partly localised level lay up to 0.18 above it. The small cell also mixes the valleys, so the conduction edge can lie 0.3 eV above the cell's lowest level, and is then uncertain by about 0.1.", "definition": "A barrier is the step in energy that a carrier meets in passing from the first layer into the second, as the mean of the superlattice's two interfaces. For electrons it is the second layer's conduction edge less the first's, and for holes the first layer's valence edge less the second's.", "barriers_eV": {"HSE06": {"electrons": -0.04, "holes": -0.421}, "HSE06 with spin–orbit coupling": {"electrons": -0.04, "holes": -0.456}}, "alignment_as_calculated": "of type I, with both carriers in the second layer, though its smaller barrier is near enough to zero for the method's error to change the type", "first_layer": {"material": "Si0.25Ge0.75", "cell": "one special quasirandom structure of 32 atoms", "unstrained_a_by_Vegards_law_A": 5.596, "mean_strain_in_plane_percent": 0.0, "strain_along_growth_axis_percent": -0.19, "mean_tensile_stress_in_plane_GPa": 0.2, "mean_bond_lengths_A": {"Ge–Ge": 2.441, "Si–Ge": 2.403, "Si–Si": 2.367}, "band_gap_eV": {"HSE06": 1.003, "HSE06 with spin–orbit coupling": 0.925}, "HSE06_valleys_above_conduction_edge_eV": {"Δ": [0.05, 0.04, 0.0], "X": [0.18, 0.15, 0.09], "L": [0.11, 0.12, 0.1, 0.13], "Γ": [0.69]}, "splitting_of_top_two_valence_bands_from_its_parents_under_this_strain_eV": 0.0, "small_cells_own_highest_level_above_the_valence_edge_eV": 0.003, "structure_before_relaxing": {"cell_A": [[7.914, 0.0, 0.0], [0.0, 7.914, 0.0], [0.0, 0.0, 11.192]], "symbols": ["Ge", "Ge", "Ge", "Ge", "Si", "Ge", "Ge", "Ge", "Ge", "Ge", "Ge", "Ge", "Si", "Si", "Ge", "Ge", "Ge", "Ge", "Ge", "Si", "Ge", "Ge", "Ge", "Ge", "Ge", "Ge", "Si", "Ge", "Si", "Ge", "Si", "Si"], "positions_A": [[0.0, 0.0, 0.7], [1.978, 0.0, 2.098], [1.978, 1.978, 3.498], [0.0, 1.978, 4.896], [0.0, 0.0, 6.296], [1.978, 0.0, 7.694], [1.978, 1.978, 9.094], [0.0, 1.978, 10.492], [0.0, 3.957, 0.7], [1.978, 3.957, 2.098], [1.978, 5.935, 3.498], [0.0, 5.935, 4.896], [0.0, 3.957, 6.296], [1.978, 3.957, 7.694], [1.978, 5.935, 9.094], [0.0, 5.935, 10.492], [3.957, 0.0, 0.7], [5.935, 0.0, 2.098], [5.935, 1.978, 3.498], [3.957, 1.978, 4.896], [3.957, 0.0, 6.296], [5.935, 0.0, 7.694], [5.935, 1.978, 9.094], [3.957, 1.978, 10.492], [3.957, 3.957, 0.7], [5.935, 3.957, 2.098], [5.935, 5.935, 3.498], [3.957, 5.935, 4.896], [3.957, 3.957, 6.296], [5.935, 3.957, 7.694], [5.935, 5.935, 9.094], [3.957, 5.935, 10.492]]}, "structure_after_relaxing": {"cell_A": [[7.914, 0.0, 0.0], [0.0, 7.914, 0.0], [0.0, 0.0, 11.171]], "symbols": ["Ge", "Ge", "Ge", "Ge", "Si", "Ge", "Ge", "Ge", "Ge", "Ge", "Ge", "Ge", "Si", "Si", "Ge", "Ge", "Ge", "Ge", "Ge", "Si", "Ge", "Ge", "Ge", "Ge", "Ge", "Ge", "Si", "Ge", "Si", "Ge", "Si", "Si"], "positions_A": [[-0.004, -0.005, 0.7], [1.989, -0.004, 2.1], [2.006, 1.983, 3.525], [-0.0, 1.983, 4.945], [-0.008, -0.012, 6.29], [1.959, -0.006, 7.651], [1.974, 2.008, 9.035], [-0.0, 1.987, 10.468], [-0.008, 3.963, 0.706], [1.984, 3.962, 2.094], [1.974, 5.932, 3.51], [-0.024, 5.93, 4.917], [0.017, 3.968, 6.311], [1.984, 3.962, 7.631], [2.005, 5.904, 9.051], [-0.023, 5.928, 10.438], [3.963, -0.035, 0.668], [5.927, -0.027, 2.13], [5.909, 1.987, 3.533], [3.957, 2.009, 4.921], [3.965, 0.02, 6.262], [5.955, -0.028, 7.68], [5.94, 1.983, 9.057], [3.958, 1.982, 10.46], [3.967, 3.992, 0.674], [5.931, 3.985, 2.125], [5.938, 5.928, 3.517], [3.979, 5.905, 4.894], [3.938, 3.94, 6.284], [5.928, 3.983, 7.657], [5.91, 5.93, 9.072], [3.979, 5.932, 10.431]]}}, "second_layer": {"material": "Ge0.90625Sn0.09375", "cell": "one special quasirandom structure of 32 atoms", "unstrained_a_by_Vegards_law_A": 5.733, "mean_strain_in_plane_percent": -2.39, "strain_along_growth_axis_percent": 1.95, "mean_tensile_stress_in_plane_GPa": -3.6, "mean_bond_lengths_A": {"Ge–Ge": 2.438, "Ge–Sn": 2.559, "Sn–Sn": 2.691}, "band_gap_eV": {"HSE06": 0.542, "HSE06 with spin–orbit coupling": 0.428}, "HSE06_valleys_above_conduction_edge_eV": {"L": [0.02, 0.0, 0.01, 0.01], "Γ": [0.1], "Δ": [0.13, 0.13, 0.5], "X": [0.3, 0.25, 0.61]}, "splitting_of_top_two_valence_bands_from_its_parents_under_this_strain_eV": 0.149, "small_cells_own_highest_level_above_the_valence_edge_eV": 0.024, "structure_before_relaxing": {"cell_A": [[7.914, 0.0, 0.0], [0.0, 7.914, 0.0], [0.0, 0.0, 11.73]], "symbols": ["Ge", "Ge", "Ge", "Ge", "Ge", "Ge", "Ge", "Ge", "Ge", "Ge", "Ge", "Ge", "Ge", "Ge", "Ge", "Ge", "Ge", "Ge", "Ge", "Ge", "Ge", "Ge", "Sn", "Ge", "Ge", "Ge", "Ge", "Ge", "Ge", "Sn", "Ge", "Sn"], "positions_A": [[0.0, 0.0, 0.733], [1.978, 0.0, 2.199], [1.978, 1.978, 3.666], [0.0, 1.978, 5.132], [0.0, 0.0, 6.598], [1.978, 0.0, 8.064], [1.978, 1.978, 9.53], [0.0, 1.978, 10.997], [0.0, 3.957, 0.733], [1.978, 3.957, 2.199], [1.978, 5.935, 3.666], [0.0, 5.935, 5.132], [0.0, 3.957, 6.598], [1.978, 3.957, 8.064], [1.978, 5.935, 9.53], [0.0, 5.935, 10.997], [3.957, 0.0, 0.733], [5.935, 0.0, 2.199], [5.935, 1.978, 3.666], [3.957, 1.978, 5.132], [3.957, 0.0, 6.598], [5.935, 0.0, 8.064], [5.935, 1.978, 9.53], [3.957, 1.978, 10.997], [3.957, 3.957, 0.733], [5.935, 3.957, 2.199], [5.935, 5.935, 3.666], [3.957, 5.935, 5.132], [3.957, 3.957, 6.598], [5.935, 3.957, 8.064], [5.935, 5.935, 9.53], [3.957, 5.935, 10.997]]}, "structure_after_relaxing": {"cell_A": [[7.914, 0.0, 0.0], [0.0, 7.914, 0.0], [0.0, 0.0, 11.69]], "symbols": ["Ge", "Ge", "Ge", "Ge", "Ge", "Ge", "Ge", "Ge", "Ge", "Ge", "Ge", "Ge", "Ge", "Ge", "Ge", "Ge", "Ge", "Ge", "Ge", "Ge", "Ge", "Ge", "Sn", "Ge", "Ge", "Ge", "Ge", "Ge", "Ge", "Sn", "Ge", "Sn"], "positions_A": [[0.033, -0.016, 0.771], [1.961, -0.004, 2.236], [1.963, 1.961, 3.648], [0.019, 1.958, 5.085], [0.02, 0.002, 6.532], [1.964, 0.017, 8.019], [1.973, 1.978, 9.513], [0.098, 1.97, 11.066], [0.018, 3.979, 0.753], [1.961, 3.961, 2.24], [1.976, 5.952, 3.635], [0.031, 5.95, 5.073], [0.1, 3.948, 6.449], [1.958, 3.934, 8.005], [1.901, 5.93, 9.408], [0.027, 5.954, 10.965], [3.928, 0.058, 0.857], [5.954, 0.013, 2.217], [5.953, 1.976, 3.673], [3.94, 1.958, 5.085], [3.941, -0.015, 6.555], [5.954, -0.048, 7.938], [5.924, 1.902, 9.595], [3.845, 1.965, 11.082], [3.941, 3.897, 0.838], [5.953, 3.942, 2.218], [5.936, 5.935, 3.657], [3.924, 5.951, 5.07], [3.849, 3.966, 6.469], [5.945, 4.018, 7.931], [6.032, 6.027, 9.483], [3.948, 5.948, 10.969]]}}, "superlattice_before_relaxing": {"cell_A": [[7.914, 0.0, 0.0], [0.0, 7.914, 0.0], [0.0, 0.0, 34.291]], "symbols": ["Ge", "Ge", "Ge", "Ge", "Si", "Ge", "Ge", "Ge", "Ge", "Ge", "Ge", "Ge", "Si", "Si", "Ge", "Ge", "Ge", "Ge", "Ge", "Si", "Ge", "Ge", "Ge", "Ge", "Ge", "Ge", "Si", "Ge", "Si", "Ge", "Si", "Si", "Ge", "Ge", "Ge", "Ge", "Ge", "Ge", "Ge", "Ge", "Ge", "Ge", "Ge", "Si", "Ge", "Ge", "Si", "Ge", "Ge", "Ge", "Ge", "Ge", "Ge", "Ge", "Ge", "Ge", "Ge", "Ge", "Ge", "Ge", "Ge", "Ge", "Ge", "Ge", "Ge", "Ge", "Ge", "Ge", "Ge", "Ge", "Sn", "Ge", "Ge", "Ge", "Ge", "Ge", "Ge", "Sn", "Ge", "Sn", "Ge", "Ge", "Ge", "Ge", "Ge", "Ge", "Ge", "Ge", "Ge", "Ge", "Ge", "Ge", "Ge", "Ge", "Ge", "Ge"], "positions_A": [[7.91, 7.909, 0.7], [1.989, 7.91, 2.1], [2.006, 1.983, 3.525], [7.913, 1.983, 4.945], [7.906, 7.902, 6.29], [1.959, 7.908, 7.651], [1.974, 2.008, 9.035], [7.914, 1.987, 10.468], [7.906, 3.963, 0.706], [1.984, 3.962, 2.094], [1.974, 5.932, 3.51], [7.89, 5.93, 4.917], [0.017, 3.968, 6.311], [1.984, 3.962, 7.631], [2.005, 5.904, 9.051], [7.891, 5.928, 10.438], [3.963, 7.879, 0.668], [5.927, 7.887, 2.13], [5.909, 1.987, 3.533], [3.957, 2.009, 4.921], [3.965, 0.02, 6.262], [5.955, 7.886, 7.68], [5.94, 1.983, 9.057], [3.958, 1.982, 10.46], [3.967, 3.992, 0.674], [5.931, 3.985, 2.125], [5.938, 5.928, 3.517], [3.979, 5.905, 4.894], [3.938, 3.94, 6.284], [5.928, 3.983, 7.657], [5.91, 5.93, 9.072], [3.979, 5.932, 10.431], [7.91, 7.909, 11.871], [1.989, 7.91, 13.271], [2.006, 1.983, 14.697], [7.913, 1.983, 16.116], [7.906, 3.963, 11.877], [1.984, 3.962, 13.265], [1.974, 5.932, 14.682], [7.89, 5.93, 16.088], [3.963, 7.879, 11.839], [5.927, 7.887, 13.302], [5.909, 1.987, 14.704], [3.957, 2.009, 16.092], [3.967, 3.992, 11.845], [5.931, 3.985, 13.297], [5.938, 5.928, 14.688], [3.979, 5.905, 16.066], [0.033, 7.898, 17.528], [1.961, 7.91, 18.993], [1.963, 1.961, 20.405], [0.019, 1.958, 21.842], [0.02, 0.002, 23.289], [1.964, 0.017, 24.775], [1.973, 1.978, 26.27], [0.098, 1.97, 27.823], [0.018, 3.979, 17.51], [1.961, 3.961, 18.997], [1.976, 5.952, 20.392], [0.031, 5.95, 21.83], [0.1, 3.948, 23.206], [1.958, 3.934, 24.762], [1.901, 5.93, 26.164], [0.027, 5.954, 27.721], [3.928, 0.058, 17.614], [5.954, 0.013, 18.974], [5.953, 1.976, 20.43], [3.94, 1.958, 21.842], [3.941, 7.899, 23.312], [5.954, 7.866, 24.695], [5.924, 1.902, 26.352], [3.845, 1.965, 27.838], [3.941, 3.897, 17.595], [5.953, 3.942, 18.975], [5.936, 5.935, 20.413], [3.924, 5.951, 21.827], [3.849, 3.966, 23.226], [5.945, 4.018, 24.688], [6.032, 6.027, 26.24], [3.948, 5.948, 27.726], [0.033, 7.898, 29.217], [1.961, 7.91, 30.683], [1.963, 1.961, 32.094], [0.019, 1.958, 33.532], [0.018, 3.979, 29.2], [1.961, 3.961, 30.687], [1.976, 5.952, 32.081], [0.031, 5.95, 33.52], [3.928, 0.058, 29.303], [5.954, 0.013, 30.664], [5.953, 1.976, 32.12], [3.94, 1.958, 33.532], [3.941, 3.897, 29.285], [5.953, 3.942, 30.665], [5.936, 5.935, 32.103], [3.924, 5.951, 33.517]]}, "superlattice_after_relaxing": {"cell_A": [[7.914, 0.0, 0.0], [0.0, 7.914, 0.0], [0.0, 0.0, 34.291]], "symbols": ["Ge", "Ge", "Ge", "Ge", "Si", "Ge", "Ge", "Ge", "Ge", "Ge", "Ge", "Ge", "Si", "Si", "Ge", "Ge", "Ge", "Ge", "Ge", "Si", "Ge", "Ge", "Ge", "Ge", "Ge", "Ge", "Si", "Ge", "Si", "Ge", "Si", "Si", "Ge", "Ge", "Ge", "Ge", "Ge", "Ge", "Ge", "Ge", "Ge", "Ge", "Ge", "Si", "Ge", "Ge", "Si", "Ge", "Ge", "Ge", "Ge", "Ge", "Ge", "Ge", "Ge", "Ge", "Ge", "Ge", "Ge", "Ge", "Ge", "Ge", "Ge", "Ge", "Ge", "Ge", "Ge", "Ge", "Ge", "Ge", "Sn", "Ge", "Ge", "Ge", "Ge", "Ge", "Ge", "Sn", "Ge", "Sn", "Ge", "Ge", "Ge", "Ge", "Ge", "Ge", "Ge", "Ge", "Ge", "Ge", "Ge", "Ge", "Ge", "Ge", "Ge", "Ge"], "positions_A": [[7.898, 7.913, 0.694], [1.989, 7.923, 2.085], [2.001, 1.985, 3.527], [7.914, 1.984, 4.955], [7.907, 7.899, 6.292], [1.958, 7.907, 7.658], [1.973, 2.01, 9.043], [7.917, 1.99, 10.486], [7.898, 3.961, 0.68], [1.98, 3.952, 2.076], [1.978, 5.933, 3.488], [7.893, 5.931, 4.907], [0.018, 3.973, 6.314], [1.984, 3.963, 7.636], [2.005, 5.902, 9.059], [7.893, 5.922, 10.452], [3.974, 7.917, 0.662], [5.926, 7.895, 2.136], [5.913, 1.992, 3.54], [3.957, 2.012, 4.922], [3.964, 0.02, 6.264], [5.956, 7.885, 7.687], [5.942, 1.984, 9.068], [3.956, 1.982, 10.471], [3.974, 3.957, 0.664], [5.934, 3.981, 2.118], [5.935, 5.927, 3.51], [3.977, 5.904, 4.89], [3.937, 3.941, 6.287], [5.928, 3.986, 7.662], [5.911, 5.929, 9.083], [3.978, 5.931, 10.44], [7.915, 7.906, 11.884], [1.99, 7.904, 13.294], [2.014, 1.977, 14.724], [7.905, 1.981, 16.115], [7.908, 3.964, 11.907], [1.993, 3.965, 13.298], [1.98, 5.935, 14.726], [7.878, 5.93, 16.114], [3.96, 7.876, 11.851], [5.927, 7.884, 13.307], [5.901, 1.978, 14.715], [3.967, 1.979, 16.126], [3.965, 3.995, 11.858], [5.922, 3.985, 13.319], [5.935, 5.934, 14.707], [3.994, 5.932, 16.11], [-0.023, 7.915, 17.536], [1.987, 7.919, 18.903], [1.992, 1.949, 20.362], [0.027, 1.952, 21.796], [0.026, 0.006, 23.267], [1.96, 0.017, 24.769], [1.971, 1.976, 26.262], [0.105, 1.965, 27.821], [-0.012, 3.953, 17.554], [1.989, 3.95, 18.954], [1.985, 5.962, 20.334], [0.046, 5.953, 21.803], [0.107, 3.942, 23.176], [1.952, 3.932, 24.754], [1.898, 5.929, 26.155], [0.034, 5.957, 27.719], [3.98, 0.023, 17.508], [5.925, 0.002, 18.99], [5.923, 1.974, 20.427], [3.93, 1.956, 21.85], [3.935, 7.895, 23.31], [5.958, 7.868, 24.683], [5.922, 1.901, 26.353], [3.834, 1.96, 27.842], [3.97, 3.931, 17.523], [5.926, 3.95, 18.993], [5.927, 5.933, 20.428], [3.908, 5.954, 21.818], [3.841, 3.97, 23.223], [5.951, 4.016, 24.674], [6.036, 6.029, 26.234], [3.944, 5.95, 27.721], [0.052, 7.896, 29.227], [1.957, 7.907, 30.743], [1.952, 1.989, 32.137], [-0.016, 1.979, 33.566], [0.024, 3.98, 29.191], [1.955, 3.968, 30.698], [1.973, 5.928, 32.145], [-0.02, 5.938, 33.544], [3.908, 0.055, 29.318], [5.957, 0.016, 30.642], [5.964, 1.978, 32.093], [3.974, 1.983, 33.517], [3.933, 3.898, 29.284], [5.958, 3.942, 30.643], [5.94, 5.937, 32.068], [3.975, 5.934, 33.528]]}, "run_times": ["r²SCAN+rVV10 relaxation of a strained layer in VASP, 2 runs (32 atoms): 1,491 to 2,455 s each on 16 vCPUs (AMD EPYC).", "r²SCAN and HSE06 levels of a strained layer in VASP, 2 runs (32 atoms): 3,359 to 4,664 s each on 16 vCPUs (AMD EPYC).", "r²SCAN levels of a strained layer, without and with spin–orbit coupling, in VASP, 2 runs (32 atoms): 682 to 1,218 s each on 16 vCPUs (Intel Xeon).", "r²SCAN relaxation of the superlattice in VASP (96 atoms): 3,794 s on 60 vCPUs (AMD EPYC)."]}